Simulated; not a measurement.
{"stack_from_the_bottom_up": "Ti-terminated TiN(111) | Al(111)", "subject": "The electrical resistance and the adhesion of a clean, sharp join of two conductors, as at the floor of a via in a chip's wiring.", "series": ["Sharp joins of Al and TiN (what changes is their faces or their orientation, and with those the strains of the match)", "Sharp joins with Ti-terminated TiN(111) (what changes is the other conductor, and with it the match of the lattices)", "Sharp joins with Al(111) (what changes is the other conductor, and with it the match of the lattices)"], "method": {"structure": "Plane-wave PAW r²SCAN in our DFT code, at 0 K, with a smooth cutoff centred on 510 eV and no spin–orbit coupling. The slab has 56 atoms and 29 Å², with vacuum beyond it and a dipole correction. Its crystals share one plane lattice, at which each bulk was relaxed along the normal. Each lead's outer planes keep that bulk's spacing, and the upper ones move as one block. The rest was relaxed with 28 k-points in the plane and 0.2 eV of Gaussian smearing, with spin. The candidate forms were ranked without spin, and only the lowest few were tried with it.", "search": "The learned potentials PET-MAD-XS and PET-MAD proposed forms, in 360 relaxations and short anneals. Those varied each crystal's translation and twin, and the number of each lead's atoms at its face (by whole formula units), which come from or go to its bulk. 2 of 2 independent searches ended within 0.01 J/m² of PET-MAD's lowest. r²SCAN relaxed 6 forms, and the lowest that kept both leads' crystals whole is given, whose start PET-MAD had put 0.09 J/m² over its own. The faces, their terminations and orientation, and the repeat were chosen, and not searched. The interfaces were kept sharp, so mixing and reaction weren't tried.", "resistance": "Landauer transmission at zero bias between two semi-infinite perfect crystals, from plane-wave PAW DFT in our DFT code, in r²SCAN, PBEsol and LAK (the meta-GGA of Lebeda, Aschebrock and Kümmel), all on one structure. The junction's potential comes from a slab of 108 atoms, with about 15 Å or more of each crystal, k-points that span 38 Å or more, a Gaussian smearing of 0.1 eV and no search for lower electronic states. Each crystal's potential comes from a bulk run of its own. The plane waves fade out smoothly around 510 eV in r²SCAN, 480 eV in PBEsol and 570 eV in LAK. The conductance per area, G, is averaged over the electrons' energies at 300 K, with the atoms at rest, and is summed over 164 inequivalent k-points in r²SCAN, on a fixed mesh of 18×18. With G₁ and G₂ the perfect crystals' ballistic conductances, the specific resistance is 1/G − (1/G₁ + 1/G₂)/2, a formula that takes the arriving electrons' directions to be randomised. 1 fΩ m² is 10⁻¹⁵ Ω m².", "adhesion": "The work of adhesion parts two materials. A bare lead is left with a perfect, pure face, for which any atoms come from or go to its bulk. Each half keeps the stack's plane lattice, and was shaken and relaxed by r²SCAN, with no search for reconstructions. The energies are single points with 64 k-points and 0.15 eV of smearing, extrapolated to none, each with a search for lower electronic states, which tries other magnetic orders in r²SCAN only. PBEsol and RPBE use r²SCAN's structures, scaled evenly to their own mean volume of the two leads."}, "checks_and_errors": {"resistance": "This method missed its lab check. On sharp joins of 27 pairs of elemental metals, the main method differed from the resistances measured in cold, mostly sputtered multilayers by a factor of 1.8 on average, with 16 too high, and several off by over threefold. A magnet counted by a quarter of the sum of its two spins' resistances. Without the 4 pairs that mix most in those samples the mean factor was 1.6. Where two pairs' measurements differ by over 75%, it ordered them rightly 83% of the time. Through a layer of h-BN it was many orders of magnitude under the one measurement, whose transferred sheet may not have been in clean contact. We found no usable measurement for a conducting liner, a residue or a compound's join. As a second code, SIESTA with TBtrans repeated 88 of our smaller junctions in PBEsol, on the same structures and by the same formula. Of those, 53 had a liner or residue, and 81 were drawn at random. It gave no result on 2 more. It hadn't finished 2 more. Our DFT code's whole resistance differed from SIESTA's by a median 1.9%, and by at most 17%.", "adhesion": "Works of adhesion missed our lab check, on 12 similar pairs, nearly all with Cu. Clean cells at 0 K differed from the measurements, most of which were made hot, by 99% of their size on average (10 too high).", "our_tests_of_these_stacks": "In 12 stacks, longer leads with refined k-points moved the resistance by under 4%, but by 9% through graphene. In eight, denser k-points moved the work by under 1%. Relaxing 4 Å more of each lead moved the work by up to 3%, and the resistance by up to 4% in six joins and by 5, 9 and 21% through three crystalline films. In 12 joins drawn at random, a search of twice the effort from another seed found a form over 0.01 J/m² lower once, by 0.02 J/m². Another orientation can change both values far more. ", "limits": "A real join is often rough, mixed or contaminated. A small repeat has no widely spaced misfit dislocations, and fixes the crystals' orientation and strain."}, "layers_in_r²SCAN": {"lower TiN": {"crystal": "rock salt", "surface_cells": 4, "principal_strains_in_the_plane_percent": [-2.8, -2.8], "strain_along_the_normal_percent": 1.9}, "upper Al": {"crystal": "fcc", "surface_cells": 4, "principal_strains_in_the_plane_percent": [3.0, 3.0], "strain_along_the_normal_percent": -2.4, "least_angle_between_its_closest_rows_of_metal_atoms_and_those_of_the_crystal_below_deg": 0}, "atoms_added_to_the_lower_and_the_upper_lead's_perfect_face": [0, 0]}, "resistance": {"by_method": {"r²SCAN": {"specific_resistance_fOhm_m2": 2.51, "conductance_per_fOhm_m2": 0.3053, "perfect_crystal's_ballistic_conductance_per_fOhm_m2": {"lower TiN": 1.31, "upper Al": 1.3}, "percent_of_channels_reflected": {"lower TiN": 76.7, "upper Al": 76.5}, "percent_that_must_reflect_for_want_of_a_channel_at_the_same_wavevector_of_this_cell": {"lower TiN": 10.0, "upper Al": 10.0}, "change_in_the_resistance_on_every_other_k_point_percent": 3.8}, "PBEsol": {"specific_resistance_fOhm_m2": 2.78, "conductance_per_fOhm_m2": 0.2837, "perfect_crystal's_ballistic_conductance_per_fOhm_m2": {"lower TiN": 1.31, "upper Al": 1.38}, "percent_of_channels_reflected": {"lower TiN": 78.3, "upper Al": 79.4}, "percent_that_must_reflect_for_want_of_a_channel_at_the_same_wavevector_of_this_cell": {"lower TiN": 9.0, "upper Al": 13.0}, "change_in_the_resistance_on_every_other_k_point_percent": 5.1}, "LAK": {"specific_resistance_fOhm_m2": 2.35, "conductance_per_fOhm_m2": 0.3204, "perfect_crystal's_ballistic_conductance_per_fOhm_m2": {"lower TiN": 1.31, "upper Al": 1.28}, "percent_of_channels_reflected": {"lower TiN": 75.5, "upper Al": 75.0}, "percent_that_must_reflect_for_want_of_a_channel_at_the_same_wavevector_of_this_cell": {"lower TiN": 11.0, "upper Al": 9.0}, "change_in_the_resistance_on_every_other_k_point_percent": 3.3}}, "range_across_methods_as_percent_of_their_mean": 17.0, "what_it_adds_to_a_via_of_10_by_10_nm_in_r²SCAN_ohm": 25.1, "specific_resistance_if_the_join_scattered_every_electron_at_random_from_r²SCAN's_leads_fOhm_m2": 0.767}, "adhesion": {"lower TiN | upper Al": {"work_of_adhesion_J_m2": {"r²SCAN": 4.17, "PBEsol": 4.29, "RPBE": 3.65}, "work_functions_of_the_parted_faces_in_r²SCAN_eV": {"lower half": 4.51, "upper half": 4.16}}}, "other_low_forms": [{"r²SCAN_energy_over_the_given_form_J_m2": 0.045, "r²SCAN_specific_resistance_fOhm_m2": 2.4}], "with_copper_for_comparison": {"Ti-terminated TiN(111) | Cu(111)": {"specific_resistance_fOhm_m2": {"r²SCAN": 1.45, "PBEsol": 1.51, "LAK": 1.43}, "work_of_adhesion_J_m2": {"r²SCAN": 3.71, "PBEsol": 3.91, "RPBE": 3.04}}, "Cu(111) | Al(111)": {"specific_resistance_fOhm_m2": {"r²SCAN": 0.381, "PBEsol": 0.328, "LAK": 0.408}, "work_of_adhesion_J_m2": {"r²SCAN": 2.55, "PBEsol": 2.68, "RPBE": 1.96}}}, "bonds_and_charges_in_r²SCAN": {"lower TiN | upper Al": {"spacing_of_the_two_first_layers_A": 2.24, "their_ranges_of_heights_A": [0.0, 0.0], "pairs_of_the_two_materials": {"N-Al": {"shortest_A": 3.81}, "Ti-Al": {"shortest_A": 2.8, "within_3.19_A": {"per_nm2": 40.9, "mean_A": 2.8}}}, "atoms_at_the_interface": {"lower TiN": {"Ti": {"atoms": 4, "mean_bader_charge_e": 1.32, "mean_hirshfeld_moment_muB": 0.03}}, "upper Al": {"Al": {"atoms": 4, "mean_bader_charge_e": -0.35, "mean_hirshfeld_moment_muB": 0.0}}}}, "the leads' deeper relaxed planes": {"lower TiN": {"N": {"atoms": 8, "mean_bader_charge_e": -1.82, "mean_hirshfeld_moment_muB": 0.01}, "Ti": {"atoms": 8, "mean_bader_charge_e": 1.82, "mean_hirshfeld_moment_muB": 0.05}}, "upper Al": {"Al": {"atoms": 8, "mean_bader_charge_e": -0.04, "mean_hirshfeld_moment_muB": 0.0}}}, "net_bader_charge_e_per_nm2": {"lower TiN": 5.4, "upper Al": -5.4}}, "notes": ["r²SCAN found moments of up to 1.0 μB in the stack and 1.0 μB in the lower half, counting the slab's far faces.", "PBEsol found moments of up to 0.8 μB in the stack and 0.9 μB in the lower half, counting the slab's far faces.", "RPBE found moments of up to 0.9 μB in the stack and 0.9 μB in the lower half, counting the slab's far faces."], "structure": {"about": "The relaxed slab. Its first 16 atoms and its next 8 are perfect crystal, which the lower and the upper lead continue.", "cell_A": [[5.8172, 0.0, 0.0], [-2.9086, 5.0379, 0.0], [0.0, 0.0, 35.0]], "atoms_A": [["N", 1.454, 2.519, 10.234], ["N", 2.909, 0.0, 10.234], ["N", -1.454, 2.519, 10.234], ["N", 0.0, 0.0, 10.234], ["Ti", 0.0, 1.679, 8.99], ["Ti", -1.454, 4.198, 8.99], ["Ti", 2.909, 1.679, 8.99], ["Ti", 1.454, 4.198, 8.99], ["N", 0.0, 3.359, 7.745], ["N", 1.454, 0.84, 7.745], ["N", 2.909, 3.359, 7.745], ["N", 4.363, 0.84, 7.745], ["Ti", -1.454, 2.519, 6.5], ["Ti", 0.0, 0.0, 6.5], ["Ti", 1.454, 2.519, 6.5], ["Ti", 2.909, 0.0, 6.5], ["Al", 4.333, 2.532, 25.487], ["Al", 1.425, 2.532, 25.487], ["Al", 2.879, 0.013, 25.487], ["Al", 5.788, 0.013, 25.487], ["Al", -0.03, 3.372, 27.738], ["Al", 2.879, 3.372, 27.738], ["Al", 4.333, 0.853, 27.738], ["Al", 1.425, 0.853, 27.738], ["Ti", 1.456, 4.199, 16.42], ["Ti", 2.911, 1.68, 16.42], ["Ti", -1.452, 4.199, 16.42], ["Ti", 0.002, 1.68, 16.42], ["N", 4.364, 0.84, 15.239], ["N", 2.91, 3.359, 15.239], ["N", 1.455, 0.84, 15.239], ["N", 0.001, 3.359, 15.239], ["Ti", 2.909, 0.0, 14.003], ["Ti", 1.455, 2.519, 14.003], ["Ti", 0.001, 0.0, 14.003], ["Ti", -1.454, 2.519, 14.003], ["N", 2.909, 1.679, 12.745], ["N", 1.455, 4.198, 12.745], ["N", 0.0, 1.679, 12.745], ["N", -1.454, 4.198, 12.745], ["Ti", 1.455, 0.84, 11.488], ["Ti", 0.0, 3.359, 11.488], ["Ti", 4.363, 0.84, 11.488], ["Ti", 2.909, 3.359, 11.488], ["Al", 0.0, -0.002, 18.657], ["Al", 2.908, -0.002, 18.657], ["Al", 1.454, 2.517, 18.657], ["Al", -1.455, 2.517, 18.657], ["Al", 1.441, 0.839, 20.966], ["Al", 4.35, 0.839, 20.966], ["Al", 2.896, 3.358, 20.966], ["Al", -0.013, 3.358, 20.966], ["Al", 2.887, 1.687, 23.215], ["Al", -0.022, 1.687, 23.215], ["Al", -1.476, 4.205, 23.215], ["Al", 1.432, 4.205, 23.215]]}, "run_times": ["r²SCAN relaxation of a bulk crystal, in our DFT code, 2 runs (1 to 2 atoms): 4 to 5 s each on 8 vCPUs (AMD EPYC).", "r²SCAN relaxation of the bulk crystals on their common plane lattice, in our DFT code (2 atoms): 13 s on 16 vCPUs (AMD EPYC).", "search for the stack's forms with the learned potentials PET-MAD-XS and PET-MAD, 2 runs (56 atoms): 252 to 286 s each on 16 vCPUs (AMD EPYC, Intel Xeon).", "r²SCAN relaxation of the stack, in our DFT code, 8 runs (56 atoms): 97 to 358 s each on 16 vCPUs (AMD EPYC, AMD EPYC 9755, AMD EPYC 9R45, Intel Xeon, Intel Xeon 6975P-C, Intel Xeon Platinum 8259CL).", "r²SCAN single point, in our DFT code, 7 runs (20 to 56 atoms): 140 to 1,464 s each on 16 vCPUs (AMD EPYC, AMD EPYC 9755, Intel Xeon, Intel Xeon 6975P-C).", "r²SCAN relaxation of one of the parted halves, in our DFT code, 3 runs (20 to 36 atoms): 11 to 192 s each on 16 vCPUs (AMD EPYC, Intel Xeon 6975P-C).", "PBEsol relaxation of a bulk crystal, in our DFT code (2 atoms): 7 s on 16 vCPUs (AMD EPYC).", "PBEsol relaxation of a bulk crystal, in our DFT code (1 atoms): 5 s on 8 vCPUs (AMD EPYC).", "PBEsol single point, in our DFT code, 3 runs (20 to 56 atoms): 123 to 318 s each on 16 vCPUs (AMD EPYC, Intel Xeon).", "RPBE relaxation of a bulk crystal, in our DFT code (2 atoms): 6 s on 16 vCPUs (Intel Xeon 6975P-C).", "RPBE relaxation of a bulk crystal, in our DFT code (1 atoms): 5 s on 8 vCPUs (AMD EPYC).", "RPBE single point, in our DFT code, 3 runs (20 to 56 atoms): 29 to 330 s each on 16 vCPUs (AMD EPYC, AMD EPYC 9755, Intel Xeon 6975P-C).", "r²SCAN transmission in our DFT code, 2 runs (108 atoms): 258 to 608 s each on 32 vCPUs (AMD EPYC, AMD EPYC 9755).", "PBEsol transmission in our DFT code (108 atoms): 459 s on 32 vCPUs (AMD EPYC 9755).", "LAK transmission in our DFT code (108 atoms): 420 s on 32 vCPUs (Intel Xeon)."]}